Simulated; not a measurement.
{"formula": "CeHf3O8", "space_group": "P1", "property": "core-level shift in X-ray photoemission", "of": {"line": "O 1s", "reference": "IrO₂, in space group 136"}, "method": {"name": "r²SCAN without spin–orbit coupling, with a core electron taken out of one atom in a supercell of 48 atoms, and the valence electrons relaxed (ΔSCF). Our own script subtracts the reference crystal's result", "program": "VASP 6.6.1, with our DFT code and pydefect 0.10.1 for a charged supercell's images", "known_error": "In our tests on 16 lines of oxides with a gap, 11 shifts were 0.4 to 1.5 eV above the measured ones, by 1.1 on average, and the others, which were Ti's and those of the narrow-gap Bi₂O₂Se, were up to 0.8 below them."}, "notes": ["The hole leaves the supercell charged. The screening part includes a correction of +0.47 eV for its periodic images, with the electrons' permittivity of 5.2 to 5.5 that our DFT code gives in r²SCAN.", "Counted from the valence band's top, as the known error's measurements of such crystals are too, a shift tells as much of that top as of the atom's charge. Counted from the Fermi level, as most spectra are, the line would lie higher by up to that top's real distance from the conduction band. The top is r²SCAN's, whose error differs between kinds of state, so a small shift between two crystals with unlike tops may be the functional's.", "The f states of Ce are treated as ordinary bands, without spin–orbit coupling or a correction for their correlation. If they lie at the valence band's top, the energy, which is counted from there, is less sure than usual.", "The sites of O are numbered as the structure lists them, and a value without a site is the mean over its atoms.", "A positive shift is a higher binding energy than the reference's. The initial-state part is from the level's depth in the ground state, and the screening part is positive where the hole is screened less well than in the reference. Satellites, vibrations and surfaces are left out.", "The level's depth is from the crystal's own cell, and the screening part from two runs of the supercell with the same settings, with the hole and without. There the hole's atom is a species of its own, and the others may have softer PAW files.", "The reference was calculated at its measured structure.", "The remaining notes are on the crystal's structure and ground state.", "The gap in r²SCAN is typically 20 to 30% too narrow, by our tests.", "With spin–orbit coupling a gap in r²SCAN is usually too narrow, so it needn't be nearer the real one than the gap without."], "values": {"binding_energy_from_the_valence_band_top_eV": 527.77, "binding_energy_shift_eV": -2.23, "initial_state_part_eV": -3.56, "screening_part_eV": 1.34, "binding_energy_from_the_valence_band_top_by_site_eV": {"O1": 528.01, "O2": 528.15, "O3": 528.08, "O4": 527.73, "O5": 527.65, "O6": 527.5, "O7": 527.69, "O8": 527.38}, "binding_energy_shift_by_site_eV": {"O1": -1.99, "O2": -1.85, "O3": -1.92, "O4": -2.27, "O5": -2.35, "O6": -2.5, "O7": -2.31, "O8": -2.62}, "initial_state_part_by_site_eV": {"O1": -3.41, "O2": -3.27, "O3": -3.31, "O4": -3.61, "O5": -3.67, "O6": -3.84, "O7": -3.65, "O8": -3.77}, "screening_part_by_site_eV": {"O1": 1.42, "O2": 1.42, "O3": 1.39, "O4": 1.34, "O5": 1.32, "O6": 1.34, "O7": 1.34, "O8": 1.15}, "counted_from": "the valence band's top", "reference_counted_from": "the Fermi level"}, "structure": {"cell": {"a": 5.154, "b": 5.175, "c": 5.311, "alpha": 91.42, "beta": 90.39, "gamma": 91.58}, "sites": [["Ce", "1a", 0, 0, 0], ["Hf", "1a", 0.0246, 0.5139, 0.4563], ["Hf", "1a", 0.4815, 0.5132, 0.9538], ["Hf", "1a", 0.4838, 0.0194, 0.513], ["O", "1a", 0.2192, 0.2694, 0.705], ["O", "1a", 0.244, 0.7559, 0.74], ["O", "1a", 0.2951, 0.7592, 0.2535], ["O", "1a", 0.2996, 0.2706, 0.2233], ["O", "1a", 0.6626, 0.1782, 0.8456], ["O", "1a", 0.7218, 0.6904, 0.6495], ["O", "1a", 0.8116, 0.6293, 0.1434], ["O", "1a", 0.8166, 0.1615, 0.365]], "relaxed_in": "r²SCAN", "starting_structure": "an ordered model of a disordered alloy, made by putting other elements into a structure from the Materials Project or the Crystallography Open Database and relaxing it with the learned potential PET-OMat"}, "ground_state": {"method": "r²SCAN", "program": "our DFT code", "energy_above_hull_meV_per_atom": 56, "magnetic_order": "none"}, "run_times": {"this_property": ["Our DFT code, r²SCAN DFPT permittivity and Born charges with their ground state (12 atoms, 128 k-points, 128-point k-mesh for the field's response in a reduced basis): 2.4 min on 16 vCPUs (AMD EPYC).", "pydefect, image-charge correction: 2 s on 4 vCPUs (Intel Xeon).", "Its runs, timed or not, include those on its reference."]}}